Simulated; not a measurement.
{"formula": "YAuOTe", "space_group": "P4/nmm", "property": "band gap", "method": {"name": "HSE06, without phonons or spin–orbit coupling, but for the values that name the coupling", "program": "dft", "known_error": "In our tests on 150 semiconductors to which it gave 1 to 4 eV, HSE06 missed the measured gap by 0.3 eV on average, and was up to about 1 eV too narrow in ionic ones."}, "notes": ["HSE06's band edges were sought on its k-mesh, at points where the ground state's bands lie at or near their edges, and where its own levels pointed to a narrower gap. So a place that symmetry doesn't fix is usually taken from those bands, and is only rough.", "The change that spin–orbit coupling makes to the gap is from HSE06 made self-consistent with it.", "In our tests on 16 gaps under 4 eV, HSE06 with the coupling was 0.2 eV narrower than measured on average, and it can be 1 eV narrower in an ionic crystal.", "Coordinates of k are in the reciprocal axes of the conventional cell."], "structure": {"origin_choice": 2, "cell": {"a": 4.007, "c": 10.123}, "sites": [["Y", "2c", 0.25, 0.25, 0.3946], ["Au", "2a", 0.75, 0.25, 0], ["O", "2b", 0.75, 0.25, 0.5], ["Te", "2c", 0.25, 0.25, 0.7872]], "relaxed_in": "r²SCAN", "starting_structure": "a calculated one from the Open Quantum Materials Database"}, "values": {"band_gap_eV": 1.4, "gap_type": "indirect", "valence_top_at": "near k = (0.29, 0, 0)", "conduction_bottom_at": "near k = (0.45, 0, 0.5)", "least_direct_gap_eV": 1.47, "least_direct_gap_at": "Γ", "band_gap_with_spin_orbit_eV": 1.21, "least_direct_gap_with_spin_orbit_eV": 1.26}, "ground_state": {"method": "r²SCAN", "program": "dft", "energy_above_hull_meV_per_atom": 137, "band_gap_eV": 1.0, "band_gap_with_spin_orbit_eV": 0.84, "magnetic_order": "none"}, "run_times": {"this_property": ["HSE06 single point with band energies, 2 runs (8 atoms): 15 s (147 k-points, bands at 6 k-points) and 15 s (32 k-points, bands at 3 k-points) on 16 vCPUs (AMD EPYC).", "HSE06+SOC single point with band energies (8 atoms, 32 k-points, bands at 3 k-points): 80 s on 16 vCPUs (AMD EPYC).", "Together these used 29 vCPU-minutes."]}}